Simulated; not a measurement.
{"formula": "TlMnCl3", "space_group": "Pm-3m", "property": "orbital make-up of the electronic states", "method": {"name": "r²SCAN+U+rVV10 (U = 1.7 eV on Mn), with Löwdin's projections of the states", "program": "our DFT code", "known_error": "In our tests on eleven compounds of Cr to Ni, VASP's U, which acts on other orbitals than our DFT code's, gave the d states 1 to 9 points more of the valence edge, in one made the lowest empty state another band's, and moved the d states' centre up by up to 0.4 eV and the anion's p down by up to 0.6 in the five where those were compared, while another choice of orbitals often changes a share by 10 to 60% of itself."}, "notes": ["Our DFT code projects the states on free atoms' orbitals, made orthogonal by Löwdin's method, and our own script averages over energy, so counts and shares are approximate.", "A shell's centre is the mean energy of the middle 80% of its filled states, over all its element's atoms, and its marks are the means around their 10% and 90% points. Its count includes its share of the bonds, so a formally empty shell has one too.", "Energies are from the valence-band top, and states are counted down to −12 eV, or −17 for Tl 6s, Tl 6p and Cl 3p. A shell may have gaps between its marks, so its centre is a mean and needn't be a level. Weight in a distant band can pull a mark far out, and the centre too.", "The U lowers the filled states of the shell that it acts on and raises the empty ones, so these figures depend on its size.", "The shares of the highest filled and the lowest empty state are means over any states that are degenerate with them. Those within 0.3 eV can differ, since a flatter band nearby can outweigh that state.", "The rest of the states lies in shells that aren't named, such as most elements' outer s, or in no orbital, as between the atoms. Most metals' empty p shells aren't projected on, so their neighbours' counts and shares take in part of that weight.", "These states are calculated without spin–orbit coupling, which would split Tl 6p.", "The remaining notes are on the crystal's structure and ground state.", "A real form can lie above another if it is made at high pressure or temperature. DFT can also misrank two forms, as r²SCAN puts rutile above anatase, and hcp Co above bcc.", "In our tests on five chlorides and bromides, the gap in r²SCAN with a U was up to 1.5 eV too narrow.", "With spin–orbit coupling a gap in r²SCAN+U+rVV10 is usually too narrow, so it needn't be nearer the real one than the gap without.", "r²SCAN+U+rVV10 can choose the wrong magnetic order, or give one to a crystal that really has none."], "caution": "The crystal's structure or ground state is in some doubt; see the notes after the results.", "structure": {"cell": {"a": 4.989}, "sites": [["Tl", "1a", 0, 0, 0], ["Mn", "1b", 0.5, 0.5, 0.5], ["Cl", "3c", 0, 0.5, 0.5]], "relaxed_in": "r²SCAN+U+rVV10 (U = 1.7 eV on Mn)", "starting_structure": "a calculated one from the Materials Project"}, "values": {"filled_shells": {"Tl 6s": {"electrons_per_atom": 2.0, "centre_eV": -3.06, "lower_mark_eV": -4.3, "upper_mark_eV": -0.8}, "Tl 6p": {"electrons_per_atom": 0.7, "centre_eV": null, "lower_mark_eV": null, "upper_mark_eV": -1.2}, "Mn 3d": {"electrons_per_atom": 5.2, "centre_eV": -2.36, "lower_mark_eV": -4.0, "upper_mark_eV": -0.3}, "Cl 3p": {"electrons_per_atom": 5.6, "centre_eV": -1.95, "lower_mark_eV": -4.0, "upper_mark_eV": -0.6}}, "shares_within_0.3_eV_of_the_valence_band_top_percent": {"Cl 3p": 54, "Mn 3d": 42, "the rest": 3}, "shares_within_0.3_eV_of_the_conduction_band_bottom_percent": {"Tl 6p": 82, "Mn 3d": 5, "Cl 3p": 2, "the rest": 10}, "shares_of_the_highest_filled_state_percent": {"Cl 3p": 61, "Mn 3d": 36, "the rest": 2}, "shares_of_the_lowest_empty_state_percent": {"Tl 6p": 88, "Cl 3p": 1, "the rest": 11}}, "ground_state": {"method": "r²SCAN+U+rVV10", "program": "our DFT code", "energy_above_hull_meV_per_atom": 16, "magnetic_order": "antiferromagnetic"}, "notes_on_the_results": {"notes": ["Part of Tl 6p lies far down, among the s bands, which pull its lower mark down to −14.4 eV, and can pull its centre too, which comes out at −4.71 eV, so neither is given as a value.", "The remaining notes are on the crystal's structure and ground state.", "The crystal lies 16 meV per atom above another structure of this formula, one from the Materials Project in space group Pnma."]}, "run_times": {"this_property": ["Our DFT code, r²SCAN+U+rVV10 single point with density of states (10 atoms, 5×5×5 k-mesh, 10×10×10 k-mesh for the density of states, spin-polarised): 14 s on 16 vCPUs (AMD EPYC)."]}}